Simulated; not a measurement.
{"formula": "BaBiTaO6", "space_group": "P-31c", "property": "band gap", "method": {"name": "HSE06, without phonons or spin–orbit coupling, but for the values that name the coupling", "program": "dft", "known_error": "In our tests on 25 oxides of early transition metals to which it gave 2 to 4 eV, HSE06 missed the measured gap, mostly an edge of absorption, by 0.4 eV on average, and was usually too wide."}, "notes": ["HSE06's band edges were sought on its k-mesh, at points where the ground state's bands lie at or near their edges, and where its own levels pointed to a narrower gap. So a place that symmetry doesn't fix is usually taken from those bands, and is only rough.", "The change that spin–orbit coupling makes to the gap is from HSE06 made self-consistent with it.", "Coordinates of k are in the reciprocal axes of the conventional cell."], "values": {"band_gap_eV": 2.96, "gap_type": "indirect", "valence_top_at": "near k = (0.66, −0.32, 0.49)", "conduction_bottom_at": "Γ", "least_direct_gap_eV": 3.0, "least_direct_gap_at": "Γ", "band_gap_with_spin_orbit_eV": 2.99, "gap_type_with_spin_orbit": "indirect, but nearly direct", "least_direct_gap_with_spin_orbit_eV": 3.02}, "structure": {"cell": {"a": 5.516, "c": 11.36}, "sites": [["Ba", "2b", 0, 0, 0], ["Bi", "2c", "1/3", "2/3", 0.25], ["Ta", "2d", "2/3", "1/3", 0.25], ["O", "12i", 0.0144, 0.3977, 0.6493]], "relaxed_in": "r²SCAN", "starting_structure": "a calculated one from the Alexandria database"}, "ground_state": {"method": "r²SCAN", "program": "dft", "energy_above_hull_meV_per_atom": 50, "band_gap_eV": 2.05, "band_gap_with_spin_orbit_eV": 2.08, "magnetic_order": "none"}, "run_times": {"this_property": ["HSE06 single point with band energies, 2 runs (18 atoms): 20 s (18 k-points, bands at 1 k-point) and 31 s (32 k-points, bands at 2 k-points) on 16 vCPUs (AMD EPYC).", "HSE06+SOC single point with band energies (18 atoms, 18 k-points, bands at 1 k-point): 85 s on 32 vCPUs (AMD EPYC).", "Together these used 59 vCPU-minutes."]}}